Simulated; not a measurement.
{"formula": "Li2PdO2", "space_group": "Immm", "property": "point defect", "of": {"defect": "Mg on Li's site"}, "method": {"name": "DD-RSH-CAM supercell at one k-point, with the atoms held where r²SCAN left them after a search in PBEsol, and corrected for its size", "program": "VASP 6.6.1, with our DFT code for the band gap and the permittivities, and pydefect 0.10.1 for the correction", "known_error": "Seventeen donors' levels were 0.19 eV from measured ones on average, but the six deeper than 0.1 eV were 0.4 off and the worst 1.7."}, "notes": ["Charges from +1 to −1 were calculated, in a supercell of 80 atoms whose images lie 9.6 Å apart. There, at one mean-value k-point, away from Γ, VASP relaxed ten defect structures with PBEsol, and then, with r²SCAN, the best at each charge that the defect held. A relaxation stops, often at its first step in the second functional, once it is predicted to gain under 4 meV more in the first or 8 meV in the second, and that gain is counted. One that runs out of steps may have up to 50 meV left. The size correction (after Kumagai and Oba) uses a static permittivity of 5.7 to 14.4 by axis.", "VASP then ran DD-RSH-CAM on three of the defect's structures and on the perfect cell, with the atoms held. Those are the states that were stable in r²SCAN or might become so, and the hybrid hasn't tested any other charge. The valence-band top is the perfect cell's highest level, moved by r²SCAN's step from its k-point to the true top, and the gap of 4.8 eV is DD-RSH-CAM's by our DFT code. DD-RSH-CAM's share of exact exchange falls from 100% at short range to 20% at long range, which is the inverse of the crystal's electronic permittivity, and is half way between at 0.4 Å. Where a band edge is made of d levels whose shell isn't full, DD-RSH-CAM's gap can be far too wide: by 1 to 3 eV in the monoxides from MnO to NiO (Liu et al., 2020, J. Phys.: Condens. Matter 32, 015502). In our tests it is 0.7 eV too wide in TiO₂, whose shell is empty, and in LiCoO₂, whose cobalt has no moment, it is 6.5 eV where HSE06 gives 4.2.", "Only the nearest neighbours are listed, so longer bonds may be left out.", "The remaining notes are on the crystal's structure and ground state.", "In our tests on compounds of Rh, Ir, Pd, Pt or Au with oxygen or a halogen, the gap in r²SCAN was typically 30 to 50% narrower than HSE06's, which may itself be too wide."], "caution": "Some of these results are doubtful; see the notes after them.", "values": {"host_band_gap_eV": 4.84, "stable_charges": [1, 0], "further_charges_may_be_stable": true, "transition_levels": [{"charges": "+1/0", "above_valence_band_eV": 3.07, "below_conduction_band_eV": 1.78}]}, "structure": {"cell": {"a": 2.991, "b": 3.743, "c": 9.203}, "sites": [["Li", "4i", 0, 0, 0.2992], ["Pd", "2a", 0, 0, 0], ["O", "4j", 0.5, 0, 0.1509]], "relaxed_in": "r²SCAN", "starting_structure": "a measured one from the Crystallography Open Database"}, "ground_state": {"method": "r²SCAN", "program": "our DFT code", "energy_above_hull_meV_per_atom": 0, "magnetic_order": "none"}, "notes_on_the_results": {"notes": ["As the Fermi level rises through the gap, the defect's charge goes from +1 to 0. (+1/0) lies 3.07 eV above the valence-band top and 1.78 eV below the conduction-band bottom. No negative state was found to be stable in the gap (but no starting structure put a second electron into the first one's distortion).", "Counting from the valence-band top, the study from r²SCAN's energies, in HSE06's gap of 3.2 eV, has (+1/0) at 2.12 eV. That puts (+1/0) 1.08 eV below HSE06's conduction-band bottom. That study's energy at a charge of 0 isn't plain r²SCAN's, whose self-interaction tends to spread a carrier. The trapped electron's energy is taken from its orbital, as calculated in the same structure without that carrier.", "At a charge of +1, it has 4 O at 1.95 to 2.00 Å, where Li had 4 O at 1.93 to 2.02 Å. At a charge of 0, with one unpaired electron and 72% of the atoms' spin on one Pd, it has 4 O at 1.95 to 1.98 Å, where Li had 4 O at 1.93 to 2.02 Å.", "With self-interaction taken out, the study in r²SCAN traps an electron 1.08 eV from the conduction-band bottom, at a charge of 0. Methods can differ by half an eV or more on such a carrier, even on one structure.", "At a charge of −1 the extra electrons spread widely from each of the search's usual starting structures that settled in PBEsol, whose conduction band lies too low. So four distorted starting structures were relaxed again at a k-point where that band lies 0.31 eV higher. None gave a settled structure with those electrons localised in the gap. A DX centre isn't ruled out."]}, "run_times": {"this_property": ["Our DFT code, r²SCAN DFPT permittivity and Born charges with their ground state (5 atoms, 320 k-points, further k-points of its own for the field's response): 23 s on 4 vCPUs (AMD EPYC).", "Our DFT code, RPA@r²SCAN dielectric matrix at one q-point with its ground state (5 atoms, 9 k-points, 462 empty bands, 150 eV screening cutoff): 3 s on 4 vCPUs (Intel Xeon).", "Our DFT code, DD-RSH-CAM single point (5 atoms, 243 k-points): 27 s on 16 vCPUs (Intel Xeon).", "Our DFT code, DD-RSH-CAM's screened stand-in single point with band energies (5 atoms, 243 k-points, bands at 6 k-points): 41 s on 16 vCPUs (Intel Xeon).", "Our DFT code, r²SCAN single point (5 atoms, 200 k-points): 5 s on 4 vCPUs (AMD EPYC).", "Our DFT code, HSE06 single point with band energies (5 atoms, 243 k-points, bands at 6 k-points): 20 s on 16 vCPUs (AMD EPYC).", "Our DFT code, r²SCAN single point with band energies (5 atoms, 384 k-points, bands at 4 k-points): 7 s on 4 vCPUs (AMD EPYC).", "Our DFT code, r²SCAN DFPT Γ-point phonons, permittivity and Born charges with their ground state (5 atoms, 320 k-points, further k-points of its own for the field's response): 16 s on 16 vCPUs (AMD EPYC).", "pydefect, finite-size charge corrections, 18 runs: 2 to 5 s each on 4 vCPUs (AMD EPYC), summing to 53 s.", "Its runs, timed or not, include those on the perfect crystal, and the semilocal search for the defect's structures."]}}